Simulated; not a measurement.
{"formula": "Tl3SbS4", "space_group": "P-1", "property": "band gap under pressure", "method": {"name": "r²SCAN+rVV10, from cells of slightly less and more volume with the shape and atoms relaxed, at 0 K", "program": "dft", "known_error": "In our tests of r²SCAN on nine mostly stiff crystals without moments, the gap's dE/d ln V was on average 1.0 eV from the measured one and its dE/dP 7 meV per GPa, though a soft crystal's error per GPa can be many times that."}, "notes": ["The slopes leave out spin–orbit coupling, which can change them.", "The remaining notes are on the crystal's structure and ground state.", "A measured crystal that otherwise matches it is reported with a distortion to a lower symmetry, which the calculated one lacks.", "The gap in r²SCAN+rVV10 is typically 20 to 30% too narrow, by our tests."], "values": {"gap_slope_with_pressure_meV_per_GPa": -139, "gap_slope_with_log_volume_eV": 3.13, "least_direct_gap_slope_with_log_volume_eV": 2.74, "hydrostatic_bulk_modulus_GPa": 22.6}, "structure": {"cell": {"a": 6.261, "b": 6.353, "c": 11.623, "alpha": 94.55, "beta": 98.6, "gamma": 103.88}, "sites": [["Tl", "2i", 0.0409, 0.0566, 0.2875], ["Tl", "2i", 0.2281, 0.7766, 0.006], ["Tl", "2i", 0.291, 0.7611, 0.4867], ["Sb", "2i", 0.442, 0.4784, 0.7567], ["S", "2i", 0.1866, 0.5456, 0.2289], ["S", "2i", 0.2444, 0.3135, 0.5683], ["S", "2i", 0.2816, 0.2978, 0.9037], ["S", "2i", 0.4433, 0.8485, 0.7732]], "relaxed_in": "r²SCAN+rVV10", "starting_structure": "a measured one from the Crystallography Open Database"}, "ground_state": {"method": "r²SCAN+rVV10", "program": "dft", "energy_above_hull_meV_per_atom": 0, "band_gap_eV": 1.55, "band_gap_with_spin_orbit_eV": 1.48, "magnetic_order": "none"}, "notes_on_the_results": {"notes": ["With 2% less and more volume (steps of 0.02 in ln V), and the shape and atoms relaxed, the pressure changes by +0.49 and −0.42 GPa, which is a bulk modulus of 22.6 GPa. Each 1% of volume changes a by 0.28%, b by 0.33% and c by 0.42%, and the angles too.", "The r²SCAN+rVV10 gap changes by −62 meV when squeezed and by +63 meV when stretched, so dE/d ln V is 3.13 eV and dE/dP is −138.6 meV per GPa.", "The least direct gap changes by −54 meV when squeezed and by +55 meV when stretched, so its dE/d ln V is 2.74 eV and its dE/dP is −121.4 meV per GPa.", "The remaining notes are on the crystal's structure and ground state.", "The crystal's relaxation began in space group P1 with 16 atoms in the primitive cell, and ended within 0.03 Å of the higher symmetry of space group P-1."]}, "run_times": {"this_property": ["r²SCAN+rVV10 relaxation in a fixed cell, 11 runs (16 atoms, 100 k-points): from 22 s (1 step) to 69 s (5 steps) on 16 vCPUs (AMD EPYC), summing to 8.3 min.", "r²SCAN+rVV10 single point with band energies, 3 runs (16 atoms, 24 k-points): from 15 s (bands at 49 k-points) to 16 s (bands at 57 k-points) on 16 vCPUs (AMD EPYC), summing to 46 s.", "Together these used 2.4 vCPU-hours."]}}